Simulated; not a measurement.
{"formula": "TiS2", "space_group": "P6_3mc", "property": "electronic permittivity and Born charges", "method": {"name": "HSE06 perturbation theory, with the ions held, on the structure from r²SCAN+rVV10", "program": "dft", "known_error": "In our tests of HSE06 on 19 crystals without moments, the electronic permittivity was typically 2% from the measured one, and at worst 35% too low."}, "notes": ["The indices and the reflectance, at normal incidence, hold well below the gap and above the vibrations, and the polarisability is by Clausius and Mossotti's relation. A single permittivity is a mean over directions, and the single index and the reflectance follow from the mean electronic permittivity. The principal indices are listed lowest first, and the birefringence is their spread.", "Tensors have x along a and y in the plane of a and b, and a Born tensor is that of the atom at its site's listed position, with a row for each direction of the field. An element's sites are numbered in the structure's order.", "The structure's stability wasn't tested in HSE06."], "caution": "Some of these results are doubtful; see the notes after them.", "values": {"electronic_permittivity": 11.4, "refractive_index": 3.38, "principal_refractive_indices": [2.338, 3.796, 3.796], "birefringence": 1.458, "reflectance_below_the_gap": 0.295, "electronic_polarisability_Å3_per_formula_unit": 10.9, "electronic_permittivity_tensor": [[14.4, 0, 0], [0, 14.4, 0], [0, 0, 5.47]], "born_charges_e": [{"site": "Ti", "mean": 5.58, "tensor": [[7.56, 0, 0], [0, 7.56, 0], [0, 0, 1.62]]}, {"site": "S1", "mean": -2.8, "tensor": [[-3.78, 0, 0], [0, -3.78, 0], [0, 0, -0.86]]}, {"site": "S2", "mean": -2.78, "tensor": [[-3.79, 0, 0], [0, -3.79, 0], [0, 0, -0.76]]}]}, "measured": ["Measured on TiS2 (P-3m1): electronic permittivity 13.7 (in the basal plane, infrared reflectivity).", "Measured on TiS2 (P-3m1): refractive index 3.7.", "Measured on TiS2 (P-3m1): refractive index 3.79 (at 589 nm, only one index listed)."], "structure": {"cell": {"a": 3.411, "c": 11.697}, "sites": [["Ti", "2b", "1/3", "2/3", 0], ["S", "2a", 0, 0, 0.1205], ["S", "2b", "1/3", "2/3", 0.3801]], "relaxed_in": "r²SCAN+rVV10", "starting_structure": "a calculated one from the Open Quantum Materials Database"}, "ground_state": {"method": "r²SCAN+rVV10", "program": "dft", "energy_above_hull_meV_per_atom": 6, "magnetic_order": "none"}, "notes_on_the_results": {"notes": ["Where the gap without exact exchange is narrow or closed, as it is here, HSE06's electronic permittivity can be far off.", "The remaining notes are on the crystal's structure and ground state.", "The crystal lies 6 meV per atom above another structure of this formula, one from the Materials Project in space group P-3m1.", "In r²SCAN+rVV10, a gap as narrow as this crystal's is often half the real one, or less."]}, "run_times": {"this_property": ["HSE06 single point (6 atoms, 98 k-points): 13 s on 16 vCPUs (Intel Xeon).", "HSE06 DFPT permittivity and Born charges with their ground state (6 atoms, 98 k-points, 1,944-point non-uniform k-mesh for the field's response in a reduced basis, 16-point k-mesh for the exact exchange in that response): 8.6 min on 32 vCPUs (Intel Xeon).", "Together these used 4.7 vCPU-hours."]}}